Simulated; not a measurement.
{"formula": "LaMg2NbN4", "space_group": "Pmn2_1", "property": "relaxed structure and formation energy", "method": {"name": "r²SCAN", "program": "dft", "known_error": "On compounds other than oxides and halides in our tests, it missed measured formation enthalpies by 0.06 eV per atom and volumes by 1.6% on average. Its competing phases and elements may have used one too. Put on one zero, their energies agreed within 0.13 meV per atom in nine of ten, but about one magnetic run in fifty ended in another state."}, "notes": ["A learned potential took the relaxation's first steps, and DFT finished it. No distortion of lower symmetry was looked for, except any that an order of spins or orbitals brings, so the crystal may be unstable against one.", "The hull is built from a list of measured and predicted phases of these elements, in the same method. Most of those were relaxed by a learned potential and then loosely by DFT, which in a few left the potential's cell as it was.", "In our tests the cohesive energies of 22 transition metals missed by 0.4 eV per atom on average, and a compound carries its elements' errors in proportion.", "A label such as N1 counts that element's sites, in the structure's order.", "Our list of phases has no other structure of this formula, so none was compared.", "The gap in r²SCAN is typically 20 to 30% too narrow, by our tests."], "structure": {"cell": {"a": 7.4, "b": 5.938, "c": 5.465}, "sites": [["La", "2a", 0, 0.1776, 0], ["Mg", "4b", 0.2493, 0.3316, 0.4846], ["Nb", "2a", 0, 0.8056, 0.4797], ["N", "2a", 0, 0.1352, 0.5322], ["N", "2a", 0, 0.786, 0.1245], ["N", "4b", 0.2162, 0.6608, 0.6055]], "relaxed_in": "r²SCAN", "before_relaxation": {"source": "a calculated one from the Alexandria database", "space_group": "Pmn2_1", "cell": {"a": 7.419, "b": 6.014, "c": 5.499}, "sites": [["La", "2a", 0, 0.1748, 0], ["Mg", "4b", 0.2491, 0.3321, 0.4847], ["Nb", "2a", 0, 0.8071, 0.4794], ["N", "2a", 0, 0.1355, 0.5358], ["N", "2a", 0, 0.7899, 0.1227], ["N", "4b", 0.2184, 0.661, 0.6036]]}}, "values": {"formation_energy_eV_per_atom": -1.304, "energy_above_hull_meV_per_atom": 10, "cohesive_energy_eV_per_atom": 5.42, "band_gap_eV": 2.84, "gap_is_direct": false, "least_direct_gap_eV": 3.07, "density_g_per_cm3": 4.65, "volume_Å3_per_atom": 15.01, "magnetic_order": "none", "dimensions_of_bonding": 3, "is_polar": true, "nearest_neighbours_Å": {"Nb–N": 1.94, "Mg–N": 2.08, "La–N": 2.38}, "neighbours": {"La": "5 N (4 at 2.38 to 2.57 and 1 at 2.92 Å), 8 Mg at 3.35 to 3.55 Å and 4 Nb (1 at 3.43, 1 at 3.60 and 2 at 3.70 Å) [distorted LaN₅ trigonal bipyramid; 1 more N at 3.68 Å]", "Mg": "4 N at 2.08 to 2.20 Å [MgN₄ tetrahedron, angles 103 to 121°]", "Nb": "4 N (3 at 1.94 and 1 at 1.98 Å), 8 Mg at 3.37 to 3.63 Å and 4 La (1 at 3.43, 1 at 3.60 and 2 at 3.70 Å) [NbN₄ tetrahedron, angles 102 to 113°]", "N1": "1 Nb at 1.98 Å, 2 Mg at 2.20 Å and 2 La at 2.57 and 2.92 Å", "N2": "1 Nb at 1.94 Å, 2 Mg at 2.12 Å and 1 La at 2.42 Å", "N3": "1 Nb at 1.94 Å, 2 Mg at 2.08 and 2.09 Å and 1 La at 2.38 Å"}, "shortest_distances_of_other_pairs_Å": {"Mg–Mg": 3.39}, "lowest_mixture_of_other_formulas": [{"formula": "Mg2NbN3", "space_group": "C2/c", "share_of_atoms": 0.75, "formation_energy_eV_per_atom": -1.241, "structure_is_from": "the Materials Project"}, {"formula": "LaN", "space_group": "I4mm", "share_of_atoms": 0.25, "formation_energy_eV_per_atom": -1.531, "structure_is_from": "our own calculations"}], "energy_above_that_mixture_meV_per_atom": 10}, "notes_on_the_results": {"notes": ["Through its 5 N, La shares edges with 2 Mg and 1 Nb, and corners with 2 La (La–N–La 169°), 6 Mg and 3 Nb. Through its 4 N, Mg shares an edge with 1 La, and corners with 3 La, 4 Mg (Mg–N–Mg 109 to 122°) and 4 Nb. Through its 4 N, Nb shares an edge with 1 La, and corners with 3 La and 8 Mg.", "The formation energy is relative to double hcp La, hcp Mg, bcc Nb and N₂ molecules.", "The LaN in the mixture lies 12 meV per atom below a measured form, which is in space group Fm-3m (COD 1537959).", "No moments survive from a start with parallel spins.", "The band gap is indirect, from the zone-boundary point k = (0, 0.5, 0) to Γ. The least direct gap lies at Γ. Here k is in the reciprocal axes of the conventional cell."]}, "run_times": {"relaxation_and_ground_state": ["The learned potential PET-MAD, first guess at the structure, which DFT may not use (16 atoms): 11 s on 4 vCPUs (AMD EPYC).", "r²SCAN single point, 2 runs (16 atoms): 26 s (36 k-points, spin-polarised) and 26 s (160 k-points) on 4 vCPUs (AMD EPYC).", "r²SCAN relaxation (16 atoms, 36 k-points, 5 steps): 23 s on 4 vCPUs (AMD EPYC).", "r²SCAN single point with band energies (16 atoms, 36 k-points, bands at 72 k-points): 13 s on 16 vCPUs (AMD EPYC).", "r²SCAN single point with band energies (16 atoms, 36 k-points, bands at 15 k-points): 11 s on 4 vCPUs (AMD EPYC).", "Together these used 9.9 vCPU-minutes."]}}